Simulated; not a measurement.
{"formula": "CaPdIn", "space_group": "Pnma", "property": "dilute substitutional solute", "of": {"solute": "Ni"}, "method": {"name": "r²SCAN supercell, relaxed in a fixed cell and corrected for its strain", "program": "dft", "known_error": "In pure non-magnetic metals, plain r²SCAN missed 22 measured heats of solution by 0.13 eV on average and up to 0.5, 32 changes of volume by 0.6 Å³ and up to 3.8, with transition metals' the worst, and 18 bindings with a vacancy by 0.07 eV and up to 0.2, and all three heats at saturation were 0.3 to 0.7 eV too high; no compound was checked."}, "notes": ["One atom of Ni took the place of one of Pd or In or Ca in a supercell of 48 atoms that repeats every 11.2 Å, and the atoms were relaxed in the fixed cell. Each of three unlike sites was calculated."], "structure": {"cell": {"a": 7.318, "b": 4.395, "c": 8.444}, "sites": [["Ca", "4c", 0.0323, 0.25, 0.1786], ["Pd", "4c", 0.2697, 0.25, 0.8736], ["In", "4c", 0.1469, 0.25, 0.5623]], "relaxed_in": "r²SCAN", "starting_structure": "a calculated one from the Materials Project"}, "values": {"replaces": "Pd", "heat_of_solution_from_its_element_eV": 0.15, "chemical_potential_of_the_replaced_atom_for_that_heat_from_its_element_eV": -1.14, "heat_of_solution_at_saturation_eV": 0.15, "change_of_volume_Å3_per_solute_atom": -4.9}, "ground_state": {"method": "r²SCAN", "program": "dft", "energy_above_hull_meV_per_atom": 0, "magnetic_order": "none"}, "notes_on_the_results": {"notes": ["Its heat of solution on Pd is 0.15 eV, counted from ferromagnetic fcc Ni (space group Fm-3m). That is for the growth of the host that favours the solute most, with a chemical potential, counted from the element at 0 K, of −1.14 eV for Pd, in equilibrium with solid CaIn from the Materials Project. The heat would be 1.08 eV on In and 1.91 eV on Ca, in the growth that favours each. So those differences needn't be site preferences. The Ni prefers the site of Pd to that of In by 0.93 eV where the host is grown poorest in Pd or In, and the site of Pd to that of In by 0.75 eV where it is poorest in Ca. None of the compounds of Ni that were calculated would form first in that growth, so the heat at saturation is the same. The higher the heat at saturation, the less dissolves.", "With the Ni on Pd, relaxing moves the nearest atoms: 4 In by 0.08 Å inwards on average; 5 Ca by 0.01 Å inwards on average. The Ni ends 0.07 Å off the site, and as nearest neighbours has 4 In at 2.69 Å and 5 Ca at 3.08 to 3.18 Å. By the cell's stress and the host's bulk modulus, each atom of Ni would shrink the crystal by 4.9 Å³, or 22% of a mean atom's volume. The Ni has next to no moment.", "On In the Ni would change the volume by −12.8 Å³, and has 4 Pd at 2.62 to 2.74 Å and 2 In at 3.04 Å. On Ca it would change the volume by −11.7 Å³, ends 1.11 Å off the site, and has 3 In at 2.64 to 2.79 Å, 4 Pd at 2.82 to 3.15 Å and 1 Ca at 2.95 Å.", "No site between the atoms was calculated. Each cell was relaxed again after the Ni had been pushed 0.3 Å off its place, so that no symmetry could hold it. That gained no more than 0.02 eV. A lower form may still have been missed. Zero-point motion and the entropy of vibrations are left out."]}, "run_times": {"this_property": ["Choice of a supercell: 2 s on 16 vCPUs (AMD EPYC).", "r²SCAN single point, 9 runs: from 18 s (12 atoms, 512 k-points) to 3.8 min (48 atoms, 128 k-points) on 16 vCPUs (AMD EPYC), summing to 14 min.", "r²SCAN relaxation in a fixed cell, 15 runs (48 atoms, 16 k-points): from 28 s (3 steps) to 6.3 min (spin-polarised, 15 steps) on 16 vCPUs (AMD EPYC), summing to 31 min.", "Together these used 12 vCPU-hours.", "Its runs, timed or not, include those on the perfect crystal, but not any shared ones behind its elements' energies and its competing phases."]}}